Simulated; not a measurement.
{"formula": "FeTi2(PO4)3", "space_group": "R-3c", "property": "refractive index and optical absorption", "method": {"name": "r²SCAN+U by independent particles, moved to HSE06's gap, without excitons, local fields, phonons or spin–orbit coupling", "program": "dft", "known_error": "We have no test on magnets, and in our tests on 54 other crystals with direct gaps over 1.2 eV, it missed the refractive index measured below the gap by 3% on average."}, "notes": ["Those differ slightly, which adds to the error of any difference between the runs, and can by itself fail a check.", "In a magnet one shift for all transitions is crude, and those within an ion's own shell, which colour many such crystals, are missing.", "HSE06 can hold up moments and open a false gap in a compound that is really a metal, as many with one d electron or a mixed valence are.", "The onsets share the error of HSE06's gap. In our tests on 44 magnetic insulators of 3d metals, HSE06 missed the measured gap, mostly an edge of absorption, by 0.7 eV on average, and was usually too wide.", "Coordinates of k are in the reciprocal axes of the conventional cell.", "The remaining notes are on the crystal's structure and ground state.", "In our tests on oxides, the gap in r²SCAN with a U missed measured ones by 0.5 eV on average, and was about as often too wide as too narrow.", "r²SCAN+U can choose the wrong magnetic order, or give one to a crystal that really has none."], "caution": "Some of these results are doubtful; see the notes after them.", "values": {"refractive_index_at_long_wavelengths": 2.78, "electronic_permittivity": 7.73, "refractive_index_at_589_nm": 1.77, "refractive_index_at_589_nm_by_polarisation": {"across c": 1.87, "along c": 1.55}, "birefringence_at_long_wavelengths": 2.132, "birefringence_at_589_nm": 0.315, "abbe_number": null, "onset_of_direct_absorption_at_1_per_μm_eV": 0.51, "onset_above_band_gap_eV": 0.03, "onset_of_direct_absorption_at_10_per_μm_eV": 0.54, "direct_absorption_at_589_nm_per_μm": 0, "efficiency_of_an_ideal_solar_cell_0.5_μm_thick_by_direct_absorption_percent": 4.0}, "structure": {"cell": {"a": 8.633, "c": 20.573}, "sites": [["Fe", "6b", 0, 0, 0], ["Ti", "12c", 0, 0, 0.1433], ["P", "18e", 0.2938, 0, 0.25], ["O", "36f", 0.0071, 0.1965, 0.3107], ["O", "36f", 0.0184, 0.1852, 0.9241]], "relaxed_in": "r²SCAN+U (U = 2.5 eV on Fe and 1.4 eV on Ti)", "starting_structure": "a calculated one from the Materials Project"}, "ground_state": {"method": "r²SCAN+U", "program": "dft", "energy_above_hull_meV_per_atom": 12, "magnetic_order": "ferromagnetic", "kind_of_order_is_decided_in_this_method": false}, "notes_on_the_results": {"notes": ["Every transition is moved up by 0.21 eV, which makes the least direct gap 0.51 eV, as in HSE06. The band gap in HSE06 is 0.48 eV, and without phonons nothing is absorbed between the two.", "The transition across r²SCAN+U's least direct gap, at a point near k = (0, 0, 1.07), is weak: its Kane energy 2|p|²/m is 0.06 eV, as a mean over polarisations (0.00 across c and 0.19 along c). That is summed over the 2 transitions within about 0.03 eV of the lowest. No transition at that point up to 3.0 eV higher has a mean Kane energy of 1 eV. But absorption is strong just above that gap, so the transition across the least direct gap doesn't describe the edge.", "The polarisations' onsets lie close together: their spread, from where one reaches 1 per μm to where all do, is 0.04 eV.", "Up to 8 eV, the mean ε₂, smoothed by 0.1 eV, has peaks of 14 at 0.6 eV, 0.13 at 1.5 eV, 0.67 at 3.8 eV and 2.6 at 5.1 eV.", "The mean index rises by 0.1278 from 656 to 486 nm, for an Abbe number of 6.0, which doesn't count, since the crystal absorbs at or near those wavelengths.", "Sunlight (AM1.5G) offers 66.8 mA/cm² above the band gap of 0.48 eV, of which a film 500 nm thick on a mirror, with no reflection at its front, absorbs 22.0. With only the radiative loss of a perfect absorber with that gap, a film's efficiency would be 4.0%.", "Where absorption is strong near so narrow a direct gap, a small error in that gap changes the index greatly, even at long wavelengths. So the index, the permittivity and any birefringence may be far off.", "The remaining notes are on the crystal's structure and ground state.", "The magnetic order is undecided, since the lowest states are too close to rank with confidence."]}, "run_times": {"this_property": ["HSE06 single point with band energies, 2 runs (36 atoms, 16 k-points, spin-polarised): 89 s (bands at 4 k-points) and 5.1 min (bands at 11 k-points) on 16 vCPUs.", "PBEsol+U single point, 2 runs (36 atoms, 9 k-points, spin-polarised): 16 to 64 s each on 4 vCPUs (AMD EPYC).", "PBEsol+U search for the lowest filling of the orbitals (36 atoms, 9 k-points, spin-polarised, light settings): 8.6 min on 4 vCPUs (AMD EPYC 9R45).", "HSE06 single point with band energies (36 atoms, 16 k-points, bands at 4 k-points, spin-polarised): 92 min on 16 vCPUs (AMD EPYC).", "r²SCAN+U single point with independent-particle optics (36 atoms, 108 k-points, 129 empty bands, k·p interpolation between the k-points, spin-polarised): 58 min on 16 vCPUs (AMD EPYC).", "r²SCAN+U single point with independent-particle optics (36 atoms, 108 k-points, 1 k-point for the optics, 71 empty bands, spin-polarised): 2.7 min on 4 vCPUs (AMD EPYC).", "Together these used 43 vCPU-hours."]}}